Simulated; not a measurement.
{"material": "amorphous SiO₂/largely crystalline HfO₂ with an oxide layer of 75% Tb and 25% Sc", "family": "dipole layers between amorphous silica and largely crystalline hafnia", "design": {"dopant": "Sc", "codopant": "Tb", "share": 75}, "added_cations_1e14_per_cm2": {"Sc": 1.81, "Tb": 5.44}, "method": "Learned potentials made this structure. NEP89 quenched the two films, and PET-MAD relaxed them, and then, with every mass set to 25 u, melted the middle of the stack at 5000 K, held it at 3200 K for 4.5 ps, cooled it to 1400 K in 9 ps and then to 100 K, and relaxed it. r²SCAN in our DFT code at 500 eV (PAW, Γ point, dipole correction) then relaxed it for up to 12 steps, towards 0.12 eV/Å. Atoms tagged 0 stayed where the potentials put them, and those tagged 2 moved as one body. The undoped stacks' and crystalline oxides' values were calculated beforehand in our DFT code, with the same PAW files. A threshold shift is the vacuum step of a blank, which is the same stack with a layer of HfO₂, less this stack's. The learned potential is poor for open 4f shells, so it melted Y in place of Tb, and only the DFT relaxation tells the two apart. There Tb is trivalent, with its 4f electrons held in the core, so their levels are left out of the gap.", "check_against_measurements": "This method missed its check: for six elements, differences between mean shifts were 0.32 V off, where 0.25 was allowed and predicting no change gives 0.44. That supports a large change's direction, and not its size. The other quantities are unchecked. Measured with Sc alone, in other stacks: −0.05 V for a whole film of its oxide, with fixed charge taken out (Adachi et al., ECS Transactions 11(4), 157, 2007). No measured shift was compared for Tb.", "limits": "There is no silicon channel, gate metal or fixed charge, and the layer was put at the interface by hand. The potentials have no explicit long-range electrostatics. PET-MAD's energies favour large dipoles more than r²SCAN's do, so it probably exaggerates differences between layers. The slab's free faces can set its gap. The melt's height is fixed by an assumed volume for each oxide, which the added thickness mostly repeats.", "note": "This is one small glass. Its step scatters from glass to glass by 0.6 to 1.2 V, depending on the layer, so only the mean of many is a prediction. A state's shares are as our DFT code divides it among the atoms, and another division would give other shares.", "caution": "Some of these results are doubtful; see the notes after them.", "zero_of_the_shifts": "The blank only adds HfO₂ to HfO₂, which should shift nothing, yet its vacuum step lies 0.26 ± 0.05 V from that of the stack with no layer, for an unknown cause. So the zero of these shifts is unsure by about that much, and those from the blank were mostly more negative than the measured ones. This layer's mean shift is negative from the blank and positive from the stack with no layer, so the calculation doesn't show which way it moves a threshold.", "threshold_shift_of_all_cells_V": {"mean": -0.254, "standard_error": 0.078, "cells": 127, "mean_from_the_stack_with_no_layer": 0.014}, "r2SCAN": {"vacuum_step_hafnia_less_silica_eV": -1.846, "slab_gap_eV": 4.059, "highest_filled_state_shares": {"Si": 0.02, "O": 0.95, "Hf": 0.0, "Tb": 0.02, "Sc": 0.0}, "lowest_empty_state_shares": {"Si": 0.0, "O": 0.4, "Hf": 0.6, "Tb": 0.0, "Sc": 0.0}, "threshold_shift_V": 0.241, "largest_force_left_eV_per_angstrom": 0.104, "dopants": {"Sc": {"effective_coordination_number": 4.55, "oxygen_bond_angstrom": 2.053, "share_of_its_oxygens_on_Si": 0.5, "share_of_its_oxygens_on_Hf": 0.5}, "Tb": {"effective_coordination_number": 5.03, "oxygen_bond_angstrom": 2.262, "share_of_its_oxygens_on_Si": 0.6, "share_of_its_oxygens_on_Hf": 0.48}}, "Si_O_Si_bridges": 40, "oxygens_on_one_Si": 16, "O_O_bonds": 0}, "structure_from_the_learned_potentials": {"cell_angstrom": [10.5, 10.5, 29.0], "elements": "Si Si O O Si O O Si O Si Si Si O O O O Si Si O O O O Si O O O O O Si O Si O O O O O Si O Si O Si O O O O O O O O O Si O Si Si Si Si O Si O O O O O Si Si O O O O O O Si O Hf O Hf O O O O O O O O O Hf O Hf Hf O O O O O O Hf Hf O Hf Hf O O O O O O Hf Hf O Hf Hf Hf O O Hf O Hf O O Hf O Hf O O Hf Hf O Hf O O O O O O Hf O O O O Hf O Hf O O O O Tb O O Tb O Sc Tb Tb O O O Tb O Sc O Tb O O", "tags": "01100001000110100010110101011010010101101011100000010111000111101101010122212111112121121221121211112112222111212221222222221211222111221122111111111111111111111111", "positions_angstrom": [[4.136, 7.156, 6.495], [3.841, 8.608, 14.948], [8.64, 1.679, 13.354], [8.192, 3.64, 8.814], [0.783, 10.255, 6.147], [3.46, 0.611, 9.179], [5.888, 6.121, 8.714], [4.245, 7.173, 12.314], [10.328, 5.417, 8.092], [1.398, 2.364, 6.641], [1.23, 7.497, 6.066], [8.431, 3.261, 13.042], [10.21, 7.027, 12.241], [1.045, 3.868, 6.217], [2.532, 2.826, 10.071], [9.166, 0.664, 9.012], [3.33, 0.616, 7.572], [4.938, 7.411, 9.111], [7.482, 4.218, 13.968], [4.761, 0.127, 7.033], [6.739, 3.465, 16.265], [8.192, 0.996, 15.925], [5.347, 4.935, 7.692], [3.38, 0.944, 11.75], [4.253, 4.158, 8.601], [4.708, 7.602, 16.034], [7.31, 9.97, 7.248], [1.285, 6.23, 9.999], [9.103, 7.127, 11.073], [4.71, 5.647, 6.376], [8.78, 3.972, 10.27], [0.608, 2.029, 8.022], [0.932, 1.259, 5.512], [1.007, 0.772, 10.326], [3.703, 7.352, 8.054], [3.487, 5.111, 10.799], [5.804, 9.42, 7.317], [4.984, 2.87, 10.94], [1.012, 4.146, 13.686], [8.168, 1.87, 6.867], [10.434, 1.634, 9.432], [9.794, 10.191, 6.744], [3.576, 10.169, 15.192], [4.46, 8.388, 13.405], [2.584, 6.982, 12.244], [0.265, 6.257, 5.623], [1.03, 7.616, 7.696], [5.348, 8.243, 6.248], [2.071, 10.156, 7.166], [5.714, 8.797, 8.82], [7.937, 3.423, 7.24], [10.093, 2.978, 10.273], [8.584, 0.428, 7.491], [2.571, 1.235, 10.383], [3.874, 3.729, 10.102], [2.076, 5.744, 11.303], [6.418, 3.913, 7.063], [10.377, 4.962, 6.53], [2.784, 7.264, 5.638], [4.673, 7.49, 10.744], [1.612, 2.77, 14.354], [7.917, 3.381, 11.513], [1.211, 5.442, 14.634], [0.256, 6.779, 8.861], [4.869, 1.624, 12.053], [8.843, 5.542, 10.606], [2.973, 2.084, 6.942], [9.674, 7.687, 9.609], [0.846, 8.879, 5.296], [1.449, 4.541, 12.183], [8.918, 4.305, 6.285], [6.943, 1.85, 16.416], [3.276, 0.339, 23.64], [9.896, 7.336, 22.176], [5.762, 2.087, 21.876], [8.127, 5.633, 19.591], [5.76, 5.586, 21.883], [4.341, 7.316, 19.916], [7.048, 3.891, 19.579], [9.582, 3.809, 20.016], [9.672, 7.304, 16.063], [0.145, 0.078, 16.255], [0.511, 9.085, 21.884], [9.494, 5.546, 18.125], [0.508, 5.588, 21.89], [0.282, 7.329, 18.301], [9.618, 1.991, 18.212], [1.983, 2.088, 23.268], [5.544, 0.273, 18.35], [8.524, 3.836, 23.645], [8.485, 2.092, 21.681], [6.897, 1.915, 18.082], [9.602, 0.288, 20.042], [3.238, 2.094, 21.684], [7.03, 0.266, 19.838], [9.896, 3.837, 22.173], [2.974, 2.137, 19.505], [9.196, 9.288, 14.134], [0.265, 3.743, 18.247], [8.258, 2.026, 19.646], [5.761, 9.086, 21.881], [9.486, 9.094, 18.099], [1.819, 3.864, 19.678], [3.236, 9.085, 21.688], [3.274, 3.836, 23.643], [8.482, 5.586, 21.688], [1.982, 5.586, 23.273], [2.883, 9.037, 19.591], [1.878, 0.368, 19.742], [8.133, 9.076, 19.592], [1.982, 9.085, 23.272], [0.417, 0.31, 18.294], [8.525, 0.339, 23.635], [8.523, 7.337, 23.646], [7.231, 9.085, 23.269], [9.578, 7.328, 19.998], [9.899, 0.337, 22.168], [6.083, 3.835, 23.694], [3.233, 5.586, 21.686], [7.233, 2.088, 23.265], [3.273, 7.336, 23.641], [4.649, 0.337, 22.17], [6.086, 0.339, 23.694], [0.833, 3.835, 23.7], [2.944, 5.584, 19.565], [7.231, 5.585, 23.271], [6.999, 7.346, 19.674], [5.606, 3.939, 18.15], [0.836, 0.338, 23.694], [0.833, 7.339, 23.704], [6.083, 7.337, 23.697], [1.6, 2.086, 17.827], [4.365, 0.436, 20.013], [1.49, 8.976, 18.069], [4.645, 3.836, 22.169], [8.485, 9.083, 21.686], [4.383, 3.88, 19.957], [1.765, 7.245, 19.816], [0.511, 2.088, 21.881], [4.646, 7.334, 22.17], [5.623, 0.948, 16.202], [5.514, 7.458, 18.096], [4.286, 5.589, 17.973], [1.573, 5.666, 17.783], [4.319, 2.201, 17.966], [4.893, 5.86, 13.025], [10.127, 1.865, 15.137], [6.841, 5.736, 17.685], [9.9, 3.841, 13.527], [2.991, 5.874, 15.998], [4.757, 2.375, 13.519], [8.978, 9.433, 16.075], [8.487, 5.236, 16.084], [3.624, 1.804, 15.428], [2.399, 7.819, 15.034], [9.964, 3.72, 16.327], [7.956, 8.162, 11.504], [0.4, 7.587, 14.138], [4.275, 9.165, 18.147], [5.417, 4.252, 13.983], [6.817, 9.126, 17.82], [7.871, 10.054, 12.526], [6.069, 0.591, 12.043], [4.166, 4.111, 15.528]]}, "structure_after_r2SCAN": {"cell_angstrom": [10.5, 10.5, 29.0], "elements": "Si Si O O Si O O Si O Si Si Si O O O O Si Si O O O O Si O O O O O Si O Si O O O O O Si O Si O Si O O O O O O O O O Si O Si Si Si Si O Si O O O O O Si Si O O O O O O Si O Hf O Hf O O O O O O O O O Hf O Hf Hf O O O O O O Hf Hf O Hf Hf O O O O O O Hf Hf O Hf Hf Hf O O Hf O Hf O O Hf O Hf O O Hf Hf O Hf O O O O O O Hf O O O O Hf O Hf O O O O Tb O O Tb O Sc Tb Tb O O O Tb O Sc O Tb O O", "tags": "01100001000110100010110101011010010101101011100000010111000111101101010122212111112121121221121211112112222111212221222222221211222111221122111111111111111111111111", "positions_angstrom": [[4.136, 7.156, 6.495], [3.507, 8.727, 14.751], [8.439, 1.73, 13.198], [8.192, 3.64, 8.814], [0.783, 10.255, 6.147], [3.46, 0.611, 9.179], [5.888, 6.121, 8.714], [4.151, 7.217, 12.297], [10.328, 5.417, 8.092], [1.398, 2.364, 6.641], [1.23, 7.497, 6.066], [8.184, 3.299, 12.875], [10.057, 7.176, 12.132], [1.045, 3.868, 6.217], [2.472, 2.822, 10.008], [9.166, 0.664, 9.012], [3.33, 0.616, 7.572], [4.938, 7.411, 9.111], [7.233, 4.264, 13.773], [4.761, 0.127, 7.033], [6.325, 3.476, 15.93], [7.769, 1.04, 15.672], [5.347, 4.935, 7.692], [3.22, 0.956, 11.763], [4.253, 4.158, 8.601], [4.317, 7.726, 15.853], [7.31, 9.97, 7.248], [1.282, 6.252, 9.977], [8.969, 7.153, 10.952], [4.71, 5.647, 6.376], [8.751, 3.976, 10.25], [0.608, 2.029, 8.022], [0.932, 1.259, 5.512], [0.963, 0.752, 10.305], [3.703, 7.352, 8.054], [3.457, 5.075, 10.823], [5.804, 9.42, 7.317], [4.888, 2.831, 10.939], [0.703, 4.257, 13.557], [8.168, 1.87, 6.867], [10.417, 1.647, 9.425], [9.794, 10.191, 6.744], [3.131, 10.259, 14.996], [4.283, 8.517, 13.294], [2.517, 6.998, 12.178], [0.265, 6.257, 5.623], [1.03, 7.616, 7.696], [5.348, 8.243, 6.248], [2.071, 10.156, 7.166], [5.714, 8.797, 8.82], [7.937, 3.423, 7.24], [10.048, 2.96, 10.308], [8.584, 0.428, 7.491], [2.515, 1.233, 10.343], [3.823, 3.713, 10.078], [2.05, 5.746, 11.271], [6.418, 3.913, 7.063], [10.377, 4.962, 6.53], [2.784, 7.264, 5.638], [4.651, 7.466, 10.737], [1.297, 2.917, 14.292], [7.72, 3.382, 11.344], [0.806, 5.573, 14.485], [0.256, 6.779, 8.861], [4.677, 1.658, 12.097], [8.821, 5.534, 10.597], [2.973, 2.084, 6.942], [9.614, 7.68, 9.519], [0.846, 8.879, 5.296], [1.339, 4.578, 12.119], [8.918, 4.305, 6.285], [6.499, 1.864, 16.14], [2.68, 0.417, 23.349], [9.3, 7.415, 21.886], [5.166, 2.165, 21.585], [7.564, 5.683, 19.29], [5.164, 5.664, 21.593], [3.778, 7.411, 19.68], [6.49, 3.971, 19.194], [9.013, 3.877, 19.737], [9.277, 7.394, 15.931], [-0.317, 0.06, 16.001], [-0.085, 9.163, 21.593], [8.993, 5.596, 17.879], [-0.087, 5.666, 21.599], [-0.26, 7.407, 18.017], [9.12, 2.07, 17.913], [1.387, 2.166, 22.977], [5.044, 0.35, 18.086], [7.929, 3.914, 23.354], [7.89, 2.17, 21.39], [6.418, 1.961, 17.786], [9.045, 0.376, 19.758], [2.642, 2.172, 21.393], [6.484, 0.348, 19.58], [9.3, 3.915, 21.882], [2.451, 2.204, 19.212], [8.745, 9.3, 13.939], [-0.245, 3.828, 17.998], [7.725, 2.123, 19.343], [5.165, 9.164, 21.59], [8.977, 9.199, 17.849], [1.27, 3.927, 19.411], [2.641, 9.163, 21.397], [2.678, 3.914, 23.352], [7.887, 5.664, 21.397], [1.386, 5.664, 22.982], [2.349, 9.101, 19.31], [1.334, 0.443, 19.472], [7.597, 9.157, 19.314], [1.386, 9.163, 22.981], [-0.103, 0.366, 18.041], [7.929, 0.417, 23.344], [7.927, 7.415, 23.356], [6.635, 9.163, 22.978], [9.014, 7.415, 19.707], [9.303, 0.415, 21.877], [5.488, 3.914, 23.403], [2.637, 5.664, 21.396], [6.637, 2.166, 22.974], [2.677, 7.414, 23.35], [4.053, 0.415, 21.879], [5.49, 0.417, 23.403], [0.237, 3.913, 23.409], [2.389, 5.67, 19.295], [6.635, 5.663, 22.98], [6.457, 7.409, 19.4], [5.006, 4.051, 17.726], [0.24, 0.416, 23.404], [0.237, 7.417, 23.413], [5.487, 7.415, 23.406], [1.105, 2.146, 17.507], [3.814, 0.539, 19.731], [0.984, 9.036, 17.791], [4.049, 3.914, 21.878], [7.889, 9.161, 21.395], [3.821, 3.938, 19.62], [1.208, 7.32, 19.553], [-0.085, 2.167, 21.59], [4.05, 7.413, 21.88], [5.19, 0.954, 15.955], [5.018, 7.547, 17.858], [3.783, 5.752, 17.765], [1.089, 5.751, 17.513], [3.806, 2.222, 17.661], [4.739, 5.953, 13.154], [9.789, 1.932, 15.005], [6.338, 5.821, 17.333], [9.639, 3.937, 13.262], [2.598, 5.979, 15.774], [4.463, 2.468, 13.516], [8.428, 9.525, 15.854], [8.099, 5.371, 15.793], [3.148, 1.875, 15.354], [2.086, 7.914, 14.781], [9.542, 3.839, 16.066], [7.755, 8.137, 11.288], [0.036, 7.78, 14.062], [3.782, 9.241, 17.91], [5.199, 4.261, 14.05], [6.342, 9.21, 17.547], [7.723, 10.113, 12.204], [5.862, 0.616, 12.143], [3.915, 4.183, 15.648]]}, "notes_on_the_results": {"known_limit": "Where our DFT code holds a lanthanide's 4f shell in the core, it uses pslibrary's PAW files with an added f projector. That projector was set by agreement with VASP, so a repeat in VASP isn't wholly independent. "}, "run_times": ["melt and quench of 2 cells with the learned potential PET-MAD, 64 runs (164 atoms): 1,965 to 4,419 s each on 4 vCPUs (AMD EPYC, Intel Xeon).", "r²SCAN relaxation in our DFT code, 128 runs (164 atoms): 109 to 863 s each on 16 vCPUs (AMD EPYC, Intel Xeon).", "HSE06 single point in our DFT code, 4 runs (164 atoms): 542 to 845 s each on 16 vCPUs (AMD EPYC, Intel Xeon)."]}